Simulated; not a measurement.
{"formula": "C12H10Cd2N16", "space_group": "P-1", "property": "band gap", "method": {"name": "HSE06, without phonons or spin–orbit coupling, but for the values that name the coupling", "program": "dft", "known_error": "In our tests on 150 semiconductors to which it gave 1 to 4 eV, HSE06 missed the measured gap by 0.3 eV on average, and was up to about 1 eV too narrow in ionic ones."}, "notes": ["Coordinates of k are in the reciprocal axes of the conventional cell.", "The remaining notes are on the crystal's structure and ground state.", "r²SCAN makes azides too stable beside N₂. So an azide can seem stable though the real one would release energy by giving off N₂."], "values": {"band_gap_eV": 2.58, "gap_type": "indirect, but nearly direct", "valence_top_at": "zone-boundary point k = (0, 0.5, 0.5)", "conduction_bottom_at": "zone-boundary point k = (0.5, 0.5, 0)", "least_direct_gap_eV": 2.6, "least_direct_gap_at": "zone-boundary point k = (0, 0.5, 0.5)", "band_gap_with_spin_orbit_eV": 2.57}, "structure": {"cell": {"a": 6.53, "b": 7.646, "c": 9.653, "alpha": 81.24, "beta": 88.71, "gamma": 69.08}, "sites": [["Cd", "2i", 0.2088, 0.1064, 0.4472], ["C", "2i", 0.0922, 0.5451, 0.3385], ["C", "2i", 0.1777, 0.4583, 0.2157], ["C", "2i", 0.2027, 0.5697, 0.0932], ["C", "2i", 0.2709, 0.4854, 0.9744], ["C", "2i", 0.287, 0.1909, 0.1097], ["C", "2i", 0.3108, 0.2936, 0.9822], ["N", "2i", 0.0426, 0.449, 0.4467], ["N", "2i", 0.0565, 0.9908, 0.6419], ["N", "2i", 0.1277, 0.9646, 0.7599], ["N", "2i", 0.1936, 0.9437, 0.8732], ["N", "2i", 0.2233, 0.2707, 0.2239], ["N", "2i", 0.4576, 0.4335, 0.6572], ["N", "2i", 0.4699, 0.2936, 0.6207], ["N", "2i", 0.4785, 0.1479, 0.5842], ["H", "2i", 0.0657, 0.6945, 0.3362], ["H", "2i", 0.1658, 0.7202, 0.0902], ["H", "2i", 0.2914, 0.5677, 0.877], ["H", "2i", 0.3193, 0.0401, 0.1198], ["H", "2i", 0.359, 0.2225, 0.8916]], "relaxed_in": "r²SCAN+rVV10", "starting_structure": "a measured one from the Crystallography Open Database"}, "ground_state": {"method": "r²SCAN+rVV10", "program": "dft", "energy_above_hull_meV_per_atom": 335, "band_gap_eV": 1.75, "magnetic_order": "none"}, "notes_on_the_results": {"notes": ["The gap with spin–orbit coupling is HSE06's, less the 0.01 eV that the coupling takes from the gap in r²SCAN on this structure.", "The remaining notes are on the crystal's structure and ground state.", "Its volume ends 6% smaller than in the measured structure from which it began. The calculation leaves out thermal and zero-point expansion."]}, "run_times": {"this_property": ["HSE06 single point with band energies (40 atoms, 24 k-points, bands at 6 k-points): 37 s on 32 vCPUs (AMD EPYC).", "r²SCAN single point, 2 runs (40 atoms): 8 s (24 k-points) and 20 s (96 k-points) on 16 vCPUs (AMD EPYC).", "r²SCAN single point with band energies, 2 runs (40 atoms, 24 k-points): 16 s (bands at 53 k-points) and 21 s (bands at 117 k-points) on 16 vCPUs (AMD EPYC).", "r²SCAN+SOC single point with band energies (40 atoms, 24 k-points, with a search for the band edges over many further k-points): 24 s on 16 vCPUs (AMD EPYC).", "Together these used 43 vCPU-minutes.", "Of these, the runs added for a study of the band edges with spin–orbit coupling (methods run: r²SCAN, r²SCAN+SOC) used 24 vCPU-minutes.", "A calculation may also rest on runs that weren't added for it."]}}